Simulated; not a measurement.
{"formula": "Re2C", "space_group": "P6_3/mmc", "property": "the elastic constants, and the bulk, shear and Young's moduli", "method": {"name": "small strains, starting from the crystal as relaxed in vdW-DF-cx", "program": "VASP 6.6.1", "run_in": "vdW-DF-cx", "as_run": ["VASP strained the relaxed crystal, in vdW-DF-cx."], "in_general": "The cell is strained slightly along each independent direction, its atoms are relaxed, and the elastic constants are read from the stresses, in the ground state's own method and magnetic order. The moduli are Hill's means for a dense polycrystal at 0 K. They say how a perfect crystal gives at first, and nothing of when it yields or breaks. Our DFT code, VASP or ABINIT gives the forces and stresses, and our own scripts fit the constants to them. Outside our DFT code they also relax the atoms, and they correct VASP's stress for its cutoff."}, "notes": ["VASP strained the relaxed crystal, in vdW-DF-cx."], "structure": {"cell": {"a": 2.841, "c": 9.846}, "sites": [["Re", "4f", "1/3", "2/3", 0.6082], ["C", "2c", "1/3", "2/3", 0.25]], "relaxed_in": "vdW-DF-cx", "starting_structure": "a calculated one from the Materials Project"}, "values": {"bulk_modulus_in_GPa": 424, "shear_modulus_in_GPa": 278, "Young's_modulus_in_GPa": 684}, "notes_on_the_results": {"notes": ["Elastic constants in GPa (atoms relaxed under strains of about 2%, x along a and y in the plane of a and b): C₁₁ = 757, C₁₂ = 238, C₁₃ = 217, C₃₃ = 980, C₄₄ = 266.", "A polycrystal, by Hill's mean: bulk modulus 424 GPa, shear modulus 278 GPa, Young's modulus 684 GPa, Poisson's ratio 0.23."]}, "run_times": {"this_calculation": ["The learned potential PET-OMat, finite-difference Hessian to precondition DFT's relaxation, 4 runs (6 atoms): 13 to 14 s each on 4 vCPUs (AMD EPYC), summing to 53 s.", "VASP, vdW-DF-cx relaxation in a fixed cell for the elastic constants, 4 runs (6 atoms, 4,032 k-points, 3 steps): 5.6 to 12 min each on 16 vCPUs (Intel Xeon), summing to 36 min.", "Together these used 9.6 vCPU-hours."]}}